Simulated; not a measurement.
{"property": "the formation energy and dipole of a step, from a vicinal face", "crystal": "hcp Ru", "terrace": "(0001)", "step": "the close-packed steps (A and B in turn)", "vicinal_face": "(0 1 -1 12)", "PBEsol_sizes_ang": {"terraces' width": 13.96, "step's period": 2.69, "step's height": 2.12}, "series": ["The close-packed steps (A and B in turn) on Ru(0001), by the terraces' width", "The close-packed steps (A and B in turn) between (0001) terraces, on the (0 1 -1 12) faces of hcp crystals, by the crystal"], "method": "Plane-wave PAW DFT in VASP 6.6.1, in r²SCAN+rVV10, PBEsol, RPBE and LDA, with the dataset Ru (made for PBE), a cutoff of 400 eV and 0.3 eV of first-order Methfessel–Paxton smearing, from which the energies are extrapolated to none. In rVV10, b is 11.95. PBEsol relaxed the atoms, keeping their symmetry, until no force passed 0.008 eV/Å, with rough real-space projectors and 11 k-points in the whole zone. Each method's energy is a single point on that structure, stretched to the method's own bulk lattice, on 52 k-points in PBEsol and as dense a mesh in the others. Each slab's energy includes a small correction for the truncation of its Ewald sum. The runs have no spin. There is no spin–orbit, zero-point or thermal term. No reconstruction was tried, though some real faces and edges have one.", "definitions": "A vicinal face is a regular staircase of terraces and steps, each one layer high. The step's energy is the face's energy less that of its terraces, for each period or length of step, so it includes the steps' interaction at this spacing. The terraces' part is read from a straight line through the energies of relaxed flat slabs of 4 to 12 layers, whose single points have 1681 k-points, at as many Ru atoms for the area projected on the terrace. That fit, and the mean that gives the terrace's work function, weight the thicker slabs more. The crystal's two sorts of layer take turns, so the values are means over the two steps of a cell. The dipole is the fall in the work function from the flat terrace's, times the face's area for each period of step and the vacuum's permittivity, and is positive with its positive end outward. Each slab was cut from the bulk crystal with a centre of inversion, so that its two faces are alike, and no atom is held. Lengths are in Å, and atoms are listed from the outermost in. Neighbours are those within 3.15 Å as cut. An atom's move and the mean change in its distances to them are from the slab as cut. Its d centre is the mean energy of its filled d states, relative to the Fermi level.", "known_errors": "This method missed our check against 13 measured step energies, some of which are free energies at high temperature. r²SCAN+rVV10's median error was 17% (PBEsol 11%, LDA 14%, RPBE 41%), within our mark of 20%, but only 61% of clearly different pairs came in the right order, where we asked for 80%. Its eight values on Cu, Ag, Pt and Pb were all within 20%, and two on TiN(100) within 31%. On Nb(110) it was five times the measured value, whose surface probably held oxygen. Its dipoles were 28% under the measured one on Cu(111), and 76% under on Pt(111). In PBEsol tests, steps' energies on Cu(111), Cu(100), Ru(0001), Mo(110) and Ir(111) stayed within ±1.5% in slabs 16 to 24 Å thick. Al's were up to 17% higher at 18 Å than at 24 Å with a denser k-mesh and wider smearing, and their dipoles were up to 3.5 times as large, or of the other sign. From 24 to 36 Å, four of Al's then stayed within ±3%, though their dipoles still moved by 10 to 28%. One on Ir(110) varied by ±9% from 18 to 30 Å, one on Pb(100) by ±10% from 18 to 24 Å, and one on Pb(111) by ±13% from 18 to 36 Å. On wide terraces of Cu and Ag, a k-mesh 1.7 times as dense each way moved them by 1 to 3%. Relaxing in each method moved those on Cu, Ru, Mo and TiN(100) by at most 0.5%. None of 13 steps found a lower structure when shaken in a cell twice as long.", "step_energy_meV_per_period": {"r²SCAN+rVV10": 620, "PBEsol": 617, "RPBE": 511, "LDA": 645}, "step_energy_meV_per_ang": {"r²SCAN+rVV10": 229.5, "PBEsol": 229.8, "RPBE": 187.4, "LDA": 241.0}, "agreement": "The methods agree on its sign, and their range is 22% of their mean.", "changes_in_PBEsol's_energy_per_period_in_numerical_checks": {"a slab about 13 Å thick in place of 18": "-69 meV (11%)", "a k-mesh about 1.25 times as coarse each way": "+4 meV (1%)", "the two flat slabs of the nearest thicknesses in place of the line through all": "-17 meV (3%)"}, "trial_with_spin": "In r²SCAN+rVV10, on the relaxation's k-mesh and begun with 1 μB on each transition-metal atom, the thinner slab kept no moment over 0.05 μB.", "vicinal_face's_surface_energy_J_per_m2": {"r²SCAN+rVV10": 3.402, "PBEsol": 3.254, "RPBE": 2.574, "LDA": 3.428}, "vicinal_face's_work_function_eV": {"r²SCAN+rVV10": 4.91, "PBEsol": 4.94, "RPBE": 4.63, "LDA": 5.18}, "step_dipole_debye_per_period": {"r²SCAN+rVV10": 0.202, "PBEsol": 0.197, "RPBE": 0.181, "LDA": 0.191}, "change_in_PBEsol's_dipole_on_the_thinner_slab": "-0.001 debye (1%)", "in_PBEsol": {"missing_neighbours_per_period_beyond_the_terraces'": 2.0, "estimate_from_the_terrace's_energy_and_square_roots_of_neighbour_counts_meV_per_period": 883, "fall_in_the_step's_energy_by_relaxation_meV_per_period": 119, "slab": {"face": "(0 1 -1 12)", "atoms": {"Ru": 102}, "thickness_in_the_terrace's_layers": 8.5, "cell_ang": [[2.687, 0.0, 0.0], [0.0, 28.24, 0.0], [0.0, 0.0, 29.6]], "upper_face's_atoms_that_lack_neighbours": ["Ru at 0.67 22.50 23.43; 7 neighbours; moved by +0.00 -0.10 -0.15; bonds -2.5%; d centre -2.55 eV", "Ru at 2.02 7.62 23.34; 7 neighbours; moved by +0.00 -0.09 -0.13; bonds -2.6%; d centre -2.59 eV", "Ru at 2.02 20.32 23.12; 9 neighbours; moved by +0.00 +0.03 -0.11; bonds -1.6%; d centre -2.87 eV", "Ru at 0.67 5.44 23.02; 9 neighbours; moved by +0.00 +0.04 -0.10; bonds -1.6%; d centre -2.89 eV", "Ru at 0.67 17.98 22.79; 9 neighbours; moved by +0.00 -0.01 -0.10; bonds -0.9%; d centre -2.75 eV", "Ru at 2.02 3.10 22.69; 9 neighbours; moved by +0.00 -0.01 -0.08; bonds -0.7%; d centre -2.73 eV", "Ru at 2.02 15.72 22.45; 9 neighbours; moved by +0.00 +0.02 -0.08; bonds -1.1%; d centre -2.77 eV", "Ru at 0.67 0.83 22.35; 9 neighbours; moved by +0.00 +0.02 -0.07; bonds -1.0%; d centre -2.76 eV", "Ru at 0.67 13.41 22.11; 9 neighbours; moved by +0.00 +0.02 -0.07; bonds -0.9%; d centre -2.74 eV", "Ru at 2.02 26.75 22.01; 9 neighbours; moved by +0.00 +0.00 -0.06; bonds -1.0%; d centre -2.77 eV", "Ru at 2.02 11.11 21.78; 9 neighbours; moved by +0.00 +0.02 -0.05; bonds -1.0%; d centre -2.77 eV", "Ru at 0.67 24.48 21.72; 10 neighbours; moved by +0.00 +0.04 +0.00; bonds -0.2%; d centre -2.85 eV", "Ru at 0.67 8.83 21.52; 11 neighbours; moved by +0.00 +0.04 +0.03; bonds -0.2%; d centre -3.10 eV"]}}, "terrace's_surface_energy_J_per_m2": {"r²SCAN+rVV10": 3.179, "PBEsol": 3.027, "RPBE": 2.391, "LDA": 3.19}, "terrace's_work_function_eV": {"r²SCAN+rVV10": 5.11, "PBEsol": 5.14, "RPBE": 4.81, "LDA": 5.37}, "bulk_lattices_ang": {"r²SCAN+rVV10": {"a": 2.701, "c": 4.253}, "PBEsol": {"a": 2.687, "c": 4.235}, "RPBE": {"a": 2.728, "c": 4.299}, "LDA": {"a": 2.675, "c": 4.219}}, "doubts": ["Some of these results are doubtful; see the notes after them."], "notes_on_the_results": {"doubts": ["A numerical check moves PBEsol's 617 meV by 69 meV, so the values may be off by about as much."]}, "run_times": ["r²SCAN+rVV10 fit of a bulk lattice, in VASP (2 atoms): 517 s on 16 vCPUs (AMD EPYC).", "PBEsol fit of a bulk lattice, in VASP (2 atoms): 189 s on 16 vCPUs (AMD EPYC).", "RPBE fit of a bulk lattice, in VASP (2 atoms): 158 s on 16 vCPUs (AMD EPYC).", "LDA fit of a bulk lattice, in VASP (2 atoms): 156 s on 16 vCPUs (AMD EPYC).", "PBEsol relaxation of a slab, in VASP, 2 runs (74 to 102 atoms): 489 to 5,535 s each on 32 vCPUs (AMD EPYC).", "r²SCAN+rVV10 single point of a slab, in VASP, 2 runs (74 to 102 atoms): 4,493 to 13,416 s each on 32 vCPUs (AMD EPYC).", "PBEsol relaxation of a slab, in VASP, 9 runs (4 to 12 atoms): 42 to 439 s each on 16 vCPUs (AMD EPYC, Intel Xeon).", "r²SCAN+rVV10 single point of a slab, in VASP, 9 runs (4 to 12 atoms): 128 to 954 s each on 16 vCPUs (AMD EPYC).", "PBEsol single point of a slab, in VASP, 3 runs (74 to 102 atoms): 2,996 to 7,093 s each on 32 vCPUs (AMD EPYC, Intel Xeon).", "PBEsol single point of a slab, in VASP, 9 runs (4 to 12 atoms): 56 to 566 s each on 16 vCPUs (AMD EPYC).", "RPBE single point of a slab, in VASP (102 atoms): 8,750 s on 32 vCPUs (AMD EPYC).", "RPBE single point of a slab, in VASP, 9 runs (4 to 12 atoms): 51 to 303 s each on 16 vCPUs (AMD EPYC).", "LDA single point of a slab, in VASP (102 atoms): 12,500 s on 32 vCPUs (AMD EPYC).", "LDA single point of a slab, in VASP, 9 runs (4 to 12 atoms): 35 to 396 s each on 16 vCPUs (AMD EPYC).", "PBEsol relaxation of a slab, in VASP, which ended unfinished (74 atoms): 3,385 s on 32 vCPUs (AMD EPYC)."]}